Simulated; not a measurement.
{"formula": "Ba2ZnO3", "space_group": "C2/c", "property": "point defect", "of": {"defect": "Ba on Zn's site"}, "method": {"name": "r²SCAN supercell at one k-point, searched from several starting structures in PBEsol, relaxed in VASP, given its energies by single points in our DFT code, corrected for its size, and set against HSE06's band edges", "program": "VASP 6.6.1 for the supercells' structures, with our DFT code for their energies, our DFT code for the band edges and the permittivity, and pydefect 0.10.1 for the correction", "known_error": "This sort of defect wasn't checked systematically, but donors' levels deeper than 0.1 eV were 0.4 eV from measured ones on average, and anion vacancies' 0.6 eV; formation energies were 0.5 eV off for Schottky and Frenkel pairs, nearly all in halides, and a like calculation of neutral oxygen vacancies was 0.8 eV off. All those tests but the oxygen vacancies' had VASP's energies for the supercells, and not our DFT code's. The cells weren't relaxed again in our DFT code, which would usually change the energies only slightly."}, "notes": ["Charges from +2 to −2 were calculated, in a supercell of 72 atoms whose images lie 10.5 Å apart. There, at one mean-value k-point, away from Γ, VASP relaxed 16 defect structures with PBEsol, and then, with r²SCAN, the best at each charge that the defect held. A relaxation stops, often at its first step in the second functional, once it is predicted to gain under 4 meV more in the first or 8 meV in the second, and that gain is counted. One that runs out of steps may have up to 50 meV left. The size correction (after Kumagai and Oba) uses a static permittivity of 17 to 22 by axis.", "O₂ is taken as no richer than at 1000 K and 1 bar, and all else is at 0 K.", "An electron that might trap itself beside it wasn't sought. This Ba has its usual valence at a charge of 0, so at −2 the last electrons may be trapped on the host's atoms beside it. Only the nearest neighbours are listed, so longer bonds may be left out. HSE06 often makes so wide a gap too narrow, by a few tenths of an eV or, in the widest, by over 2 eV, so levels may lie further from one edge or both than is given, and one just inside the true gap may be missed. The edges' error also passes into the formation energies of charged states, and of those with a shallow or localised carrier.", "The remaining notes are on the crystal's structure and ground state.", "The gap in r²SCAN is typically 20 to 30% too narrow, by our tests."], "caution": "Some of these results are doubtful; see the notes after them.", "structure": {"cell": {"a": 5.849, "b": 11.374, "c": 12.585, "beta": 93.29}, "sites": [["Ba", "8f", 0.2336, 0.2051, 0.3474], ["Ba", "8f", 0.2409, 0.1037, 0.925], ["Zn", "8f", 0.2294, 0.4983, 0.8362], ["O", "4e", 0, 0.003, 0.25], ["O", "4e", 0, 0.4063, 0.25], ["O", "8f", 0.1818, 0.3297, 0.8669], ["O", "8f", 0.2271, 0.0985, 0.5352]], "relaxed_in": "r²SCAN", "starting_structure": "a measured one from the Crystallography Open Database"}, "values": {"host_band_gap_eV": 4.41, "stable_charges": [0], "further_charges_may_be_stable": true, "transition_levels": [], "formation_energy_with_fermi_level_at_valence_band_top_eV": {"0": 2.35}, "formation_energy_with_fermi_level_in_mid_gap_eV": 2.35, "growth_for_these_energies": {"favours_the_defect": "most", "chemical_potentials_from_elements_at_0_K_eV": {"Ba": -4.42, "Zn": -2.6}, "in_equilibrium_with": ["solid BaO from the Materials Project"]}, "opposite_growth": {"chemical_potentials_from_elements_at_0_K_eV": {"Ba": -2.38, "Zn": -0.05}, "in_equilibrium_with": ["solid BaZnO₂ from the Materials Project"], "adds_to_formation_energy_eV": 0.51}}, "ground_state": {"method": "r²SCAN", "program": "our DFT code", "energy_above_hull_meV_per_atom": 0, "magnetic_order": "none"}, "notes_on_the_results": {"notes": ["Aligned by the mean electrostatic potential, HSE06's valence-band top lies 0.81 eV below r²SCAN's, and its conduction-band bottom 0.21 eV above r²SCAN's, whose gap is 3.39 eV with the supercell's settings. Unless it is said below, a deep level stays put while those edges move, so its depth changes by that edge's shift.", "The formation energies and levels are from single points in our DFT code with r²SCAN, at the same k-point, on the structures that VASP relaxed: the perfect cell's and the defect's at charges of +2, +1, 0, −1 and −2, and also as the trapped hole distorts it. The elements' energies are our DFT code's too, as the chemical potentials are. The structures, the spins, the orbitals that decide which states count and the relaxation that follows a capture are VASP's. So are r²SCAN's own gap and band edges above.", "At a charge of 0, it has 4 O at 2.38 to 2.42 Å, where Zn had 4 O at 1.97 to 2.00 Å, and lies 0.3 Å off the site. At a charge of +1, with one unpaired electron and 49% of the atoms' spin on two O, it has 4 O at 2.34 to 2.39 Å, where Zn had 4 O at 1.97 to 2.00 Å, and lies 0.4 Å off the site. At a charge of −2, it has 4 O at 2.38 to 2.42 Å, where Zn had 4 O at 1.97 to 2.00 Å, and lies 0.3 Å off the site, and one O atom has moved 0.9 Å off its site.", "At a charge of +2 it or the atoms near it can rearrange, but the best such structure that was found misses being stable by 0.32 eV where it comes nearest: it has 5 O at 2.39 to 2.87 Å, where Zn had 4 O at 1.97 to 2.00 Å, and lies 1.1 Å off the site, and 2 O atoms have moved 1.0 to 1.1 Å off their sites.", "The following capture's numbers are only for information, and aren't settled, since the energy of one of its two charges isn't. At a charge of +1 the defect can capture an electron from the conduction-band bottom, which frees 3.49 eV. The atoms then move, by 2.6 amu^½ Å in mass-weighted distance, and give 0.52 eV to phonons, so the emission peaks at 2.98 eV. Of that relaxation, 0.30 eV is the correction for the cell's size, mostly for the ions' polarisation beyond it. The motion and its forces are only those within the cell. By the forces that set off that motion, the phonons' mean energy is 42 meV, and so the Huang–Rhys factor is 12. That makes the band 0.35 eV wide at half its height in the cold, and 0.42 eV at 300 K. The two states' parabolas cross 4.3 eV up, which is the classical barrier to capture without light. Any error in HSE06's gap passes into these energies.", "The last two electrons at a charge of −2 were also put into the perfect crystal, with their distortion, and relaxed as the defect was. That test has VASP's energies. Their level there is 4.31 eV above the valence-band top. The defect's own level can't be set directly against that, since its size correction puts the whole charge at the guest. With the guest and the pair corrected as two point charges instead, the defect binds each electron 0.03 eV more deeply than the perfect crystal does. The crystal may also hold a deeper pair of another kind, which wasn't sought.", "At a charge of +1, but for the move of the valence-band top to HSE06's, holes are bound hardly more deeply than in the perfect crystal, if at all, and may lie on the host. So that charge isn't counted. At a charge of −2 the last two electrons are bound hardly more deeply, if at all, than a pair that the perfect crystal holds by itself. So they may well be the host's, and that charge isn't counted. Whether a charge more positive than 0 is stable isn't known, since that turns on an energy that this method can't give. Whether a charge more negative than 0 is stable isn't known, since that turns on an energy that this method can't give.", "These numbers aren't settled, and are only for information. With the Fermi level at the valence-band top, the formation energy came out at 1.76 eV at a charge of +2, 1.44 eV at +1, 6.86 eV at −1 and 10.49 eV at −2. Counted from the valence-band top, the runs put the level (+1/0) at 0.92 eV and the level (0/−2) at 4.07 eV."]}, "run_times": {"this_property": ["Our DFT code, r²SCAN single point, 8 runs: from 13 s (24 atoms, 24 k-points) to 2.3 min (72 atoms, 1 k-point, spin-polarised, charged cell) on 4 vCPUs, summing to 9.9 min.", "Our DFT code, HSE06 single point with band energies (24 atoms, 20 k-points, bands at 1 k-point): 2.6 min on 16 vCPUs (AMD EPYC).", "Our DFT code, r²SCAN single point with band energies (24 atoms, 50 k-points, bands at 4 k-points): 10 s on 16 vCPUs (AMD EPYC).", "Our DFT code, r²SCAN single point with band energies (24 atoms, 50 k-points, bands at 13 k-points): 74 s on 4 vCPUs (Intel Xeon).", "Our DFT code, r²SCAN DFPT Γ-point phonons, permittivity and Born charges with their ground state (24 atoms, 24 k-points, further k-points of its own for the field's response): 72 s on 16 vCPUs (AMD EPYC).", "pydefect, finite-size charge corrections, 28 runs: 2 to 6 s each on 4 vCPUs, summing to 80 s.", "Its runs, timed or not, include those on the perfect crystal, and any on an element, but not those behind its hull of competing phases."]}}